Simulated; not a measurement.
{"formula": "CmNbO4", "space_group": "P2/c", "property": "electric field gradients and quadrupole couplings", "method": {"name": "r²SCAN", "program": "dft", "known_error": "In our tests on 74 crystals, none a known magnet or with a U, 83 quadrupole couplings lay typically 10% from the measured ones, but small ones can be far off, and in four salts with nearly degenerate d orbitals Fe's Mössbauer splittings were mostly 1.6 to 3 times too large."}, "notes": ["The gradients are for atoms at rest. Vzz is the tensor's principal value of largest size. A coupling is the size of eQVzz/h, for the isotope's tabulated quadrupole moment Q (Stone, IAEA, INDC(NDS)-0833, 2021). A site's number counts its element's sites in the structure's order.", "Spin–orbit coupling is left out, which can move the gradients at and beside Cm. In our tests it moved some heavy elements' by next to nothing, and Bi's in Bi₂Se₃ by over half.", "The gradients are those of the magnetic state, whose order, uneven filling of the orbitals or slight distortion can give a site a gradient or an asymmetry that the structure's symmetry forbids. Where it makes a site's atoms differ, the largest is given. An NQR line leaves out the hyperfine field of that order, which would split it.", "The remaining notes are on the crystal's structure and ground state.", "Nearly all the compounds of Cm from which the hull is built are copies of like elements' compounds, so a missing competing phase is likelier than usual.", "In a wide-gap oxide of Ti, V, Nb, Ta, Mo or W, the gap in r²SCAN is typically 0 to 15% below the measured edge of absorption, by our tests.", "With spin–orbit coupling a gap in r²SCAN is usually too narrow, so it needn't be nearer the real one than the gap without.", "r²SCAN can choose the wrong magnetic order, or give one to a crystal that really has none."], "caution": "Some of these results are doubtful; see the notes after them.", "values": {"sites": {"Cm": {"Vzz_1e21_V_per_m2": null}, "Nb": {"Vzz_1e21_V_per_m2": -11.7, "asymmetry": 0.15, "Vzz_axis": "along a", "isotope": "93Nb", "quadrupole_coupling_size_MHz": 90.6, "highest_NQR_line_MHz": 15.1}, "O1": {"Vzz_1e21_V_per_m2": -1.02, "asymmetry": 0.55, "isotope": "17O", "quadrupole_coupling_size_MHz": 0.631, "highest_NQR_line_MHz": 0.18}, "O2": {"Vzz_1e21_V_per_m2": 1.93, "asymmetry": 0.97, "isotope": "17O", "quadrupole_coupling_size_MHz": 1.19, "highest_NQR_line_MHz": 0.317}}}, "structure": {"cell": {"a": 5.211, "b": 5.574, "c": 5.419, "beta": 95.84}, "sites": [["Cm", "2e", 0, 0.2398, 0.25], ["Nb", "2f", 0.5, 0.6963, 0.25], ["O", "4g", 0.258, 0.0886, 0.6045], ["O", "4g", 0.2701, 0.4391, 0.9819]], "relaxed_in": "r²SCAN", "starting_structure": "a guess, made by putting other elements into another crystal's structure, with its cell estimated from like compounds, by learned potentials and a fit to DFT's volumes"}, "ground_state": {"method": "r²SCAN", "program": "dft", "energy_above_hull_meV_per_atom": 0, "magnetic_order": "antiferromagnetic"}, "notes_on_the_results": {"notes": ["In 10²¹ V/m², Vzz comes out as −14.5 (asymmetry 0.56) at Cm. That isn't given as a value, since the f shell may be partly filled, and this calculation can't be relied on for which of its orbitals are filled.", "By Löwdin's projections, Nb's d orbitals hold 3.05 electrons, and dxy + dx²−y² − (dxz + dyz)/2 − dz² is −0.06, with z along the axis of Vzz. These counts move charge from anions to cations, so they compare only between sites with like neighbours, and to about 0.03 electron. A positive imbalance makes Vzz more positive, but uneven p orbitals, which aren't counted, often outweigh it.", "Where the asymmetry is near 1, Vzz's sign and axis say little."]}, "run_times": {"this_property": ["r²SCAN single point with electric field gradients (24 atoms, 128 k-points, spin-polarised): 27 s on 16 vCPUs (Intel Xeon).", "r²SCAN single point (24 atoms, 128 k-points, spin-polarised): 44 s on 16 vCPUs (Intel Xeon).", "Together these used 19 vCPU-minutes."]}}